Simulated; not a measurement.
{"formula": "Mn2ThO6", "space_group": "C2/m", "property": "effective masses", "method": {"name": "r²SCAN+U without spin–orbit coupling or phonons, as the bare bands' conductivity masses, averaged over each edge's carriers at 300 K", "program": "The DFT code and BoltzTraP2 26.3.1"}, "notes": ["A carrier's mass is the harmonic mean over directions.", "The distance to the next band is the least at one k-point, among the states within 0.1 eV of the edge.", "The moments are held in their order, which a real crystal may have lost at 300 K. Another order, even of nearly the same energy, can halve or double a heavy mass.", "Values are capped at 50 mₑ. A heavier mass is only rough, and the interpolation's noise can make it far too light.", "These masses can depend strongly on the U, and with the same U two codes differed by a quarter in one of our tests. Real carriers in such a crystal may hop as small polarons, which are left out.", "In reality an actinide's 5f bands are much changed by spin–orbit coupling and by correlation, which are left out, so the figures for any edge that is made of them are only a rough guide.", "The remaining notes are on the crystal's structure and ground state.", "In our tests on oxides, the gap in r²SCAN with a U missed measured ones by 0.5 eV on average, and was about as often too wide as too narrow.", "r²SCAN+U can choose the wrong magnetic order, or give one to a crystal that really has none."], "caution": "Some of these results are doubtful; see the notes after them.", "values": {"electron_mass_mₑ": 1.0, "electron_masses_by_direction_mₑ": {"along b": 0.37, "along c": 5.1, "normal to the bc plane": "over 50"}, "electron_density_of_states_mass_mₑ": 2.9, "effective_density_of_conduction_states_at_300_K_per_cm3": 1.2e+20, "distance_to_the_next_conduction_band_of_its_spin_eV": 0.36, "hole_mass_mₑ": 3.1, "hole_masses_by_direction_mₑ": {"along b": 1.8, "at 6° from [101]": 3.0, "at 14° from [10−1]": 14}, "hole_density_of_states_mass_mₑ": 8.0, "effective_density_of_valence_states_at_300_K_per_cm3": 5.7e+20, "distance_to_the_next_valence_band_of_its_spin_eV": 0.02}, "structure": {"cell": {"a": 9.475, "b": 3.787, "c": 7.006, "beta": 118.75}, "sites": [["Mn", "4i", 0.1714, 0, 0.585], ["Th", "2a", 0, 0, 0], ["O", "4i", 0.0227, 0, 0.6834], ["O", "4i", 0.289, 0, 0.4208], ["O", "4i", 0.3395, 0, 0.8693]], "relaxed_in": "r²SCAN+U (U = 1.7 eV on Mn)", "starting_structure": "a calculated one from the Open Quantum Materials Database"}, "ground_state": {"method": "r²SCAN+U", "program": "dft", "energy_above_hull_meV_per_atom": 72, "magnetic_order": "antiferromagnetic"}, "notes_on_the_results": {"notes": ["Electrons: 0.37 mₑ along b, 5.10 along c and 140 normal to the bc plane, with a harmonic mean of 1.04. Their density-of-states mass, with all bands and valleys, is 2.90 mₑ. At the edge's own wavevector, the next band of its spin lies 0.45 eV higher. Among the states within 0.1 eV of the edge, that vertical distance falls to about 0.36 eV.", "The gap of these bands, 1.14 eV, is well under HSE06's, 2.20, but HSE06 can overstate the gaps of such compounds, so either may be the nearer.", "The magnetic cell is twice as large as the crystal's primitive cell. That folds the bands, so the next band can be the same one, brought from another wavevector.", "The remaining notes are on the crystal's structure and ground state.", "The crystal lies 72 meV per atom above another structure of this formula, one from our own calculations in space group P-31m."], "on_the_method": {"known_error": "We have no test on magnets or on bands as narrow as its holes', whose masses depend strongly on the functional and the U, and whose real carriers often hop as small polarons."}}, "run_times": {"this_property": ["r²SCAN+U single point with band energies, 5 runs (18 atoms, 192 k-points, spin-polarised): from 25 s (bands at 72 k-points) to 79 s (bands at 320 k-points) on 16 vCPUs (Intel Xeon), summing to 4.5 min.", "BoltzTraP2, band interpolation and Boltzmann transport (18 atoms, 16 bands, 588 irreducible k-points): 10 s on 4 vCPUs (AMD EPYC).", "Together these used 72 vCPU-minutes."]}}